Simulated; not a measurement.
{"formula": "YNi4ZnSn2", "space_group": "R-3m", "property": "Mössbauer parameters", "of": {"nucleus": "119Sn"}, "method": {"name": "r²SCAN", "program": "dft", "known_error": "In our tests its isomer shifts missed 27 measured ones by 0.12 mm/s on average, and its splittings were typically a quarter off, and too large for tin(II)."}, "notes": ["The parameters are for atoms at rest. Velocities are for the γ ray of 23.87 keV. The splitting has the sign of eQVzz, for the excited level's tabulated quadrupole moment Q of −132 mb (Stone, IAEA, INDC(NDS)-0833, 2021).", "The isomer shift is against CaSnO₃ or SnO₂, from the density at the nucleus by a straight line that is fitted to the measured shifts of 27 sites. How well it ranks similar crystals hasn't been tested.", "Spin–orbit coupling is left out, which can move the gradients at and beside Sn. In our tests it moved some heavy elements' by next to nothing, and Bi's in Bi₂Se₃ by over half."], "values": {"sites": {"Sn": {"isomer_shift_mm_per_s": 1.49, "quadrupole_splitting_mm_per_s": -0.82, "Vzz_1e21_V_per_m2": 9.87, "asymmetry": 0, "Vzz_axis": "along c (towards a neighbouring Ni)"}}}, "structure": {"cell": {"a": 4.219, "c": 24.669}, "sites": [["Y", "3a", 0, 0, 0], ["Ni", "6c", 0, 0, 0.135], ["Ni", "6c", 0, 0, 0.4036], ["Zn", "3b", 0, 0, 0.5], ["Sn", "6c", 0, 0, 0.2433]], "relaxed_in": "r²SCAN", "starting_structure": "a calculated one from the Alexandria database"}, "ground_state": {"method": "r²SCAN", "program": "dft", "energy_above_hull_meV_per_atom": 91, "magnetic_order": "none"}, "notes_on_the_results": {"notes": ["By Löwdin's projections, Sn's valence shell holds 1.42 s and 3.33 p electrons, of which the p orbital along the axis of Vzz holds 1.10 electrons, and the two across it 1.11 each on average. These counts move charge from anions to cations, so they compare only between sites with like neighbours, and to about 0.03 electron. In our tests an imbalance of under 0.2 electron followed the gradient poorly. In a few test crystals an s electron was worth about +3.6 mm/s of shift, and a p electron −0.4."]}, "run_times": {"this_property": ["r²SCAN single point with electric field gradients, 2 runs (8 atoms): 13 s (3,200 k-points) and 15 s (1,728 k-points) on 16 vCPUs.", "r²SCAN single point (8 atoms, 722 k-points): 51 s on 4 vCPUs (Intel Xeon).", "Together these used 11 vCPU-minutes."]}}